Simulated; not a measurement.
{"formula": "CoMoTeO6", "space_group": "P2_12_12", "property": "vacancy", "of": {"defect": "Te vacancy", "charge": 0}, "method": {"name": "r²SCAN+U+rVV10 (U = 2.3 eV on Co and 2.7 eV on Mo) supercell, relaxed in a fixed cell", "program": "dft", "known_error": ""}, "notes": ["It is in an antiferromagnetic supercell of 72 atoms that repeats every 10.2 Å.", "No start put an electron or a hole on a chosen atom, so a lower state in which one is trapped may have been missed.", "In the compound the chemical potential of Te is at most its element's, and wherever it is lower, the vacancy costs less by as much.", "Only the neutral defect was calculated, though in a crystal with a gap a charged one may cost less.", "The values leave out spin–orbit coupling.", "The remaining notes are on the crystal's structure and ground state.", "In our tests on oxides, the gap in r²SCAN with a U missed measured ones by 0.5 eV on average, and was about as often too wide as too narrow.", "r²SCAN+U+rVV10 can choose the wrong magnetic order, or give one to a crystal that really has none."], "values": {"formation_energy_with_its_atom_put_in_its_element_eV": 6.3, "the_same_with_no_atom_moved_eV": 9.35, "element_as": "trigonal Te (space group P3_121)", "change_of_net_moment_muB": 2.0}, "structure": {"cell": {"a": 5.058, "b": 5.218, "c": 8.758}, "sites": [["Co", "2a", 0, 0, 0.0232], ["Mo", "2b", 0, 0.5, 0.6912], ["Te", "2b", 0, 0.5, 0.25], ["O", "4c", 0.1574, 0.7108, 0.5722], ["O", "4c", 0.2194, 0.3181, 0.1098], ["O", "4c", 0.2451, 0.8143, 0.2033]], "relaxed_in": "r²SCAN+U+rVV10 (U = 2.3 eV on Co and 2.7 eV on Mo)", "starting_structure": "a measured one from the Crystallography Open Database"}, "ground_state": {"method": "r²SCAN+U+rVV10", "program": "dft", "energy_above_hull_meV_per_atom": 12, "magnetic_order": "antiferromagnetic"}, "notes_on_the_results": {"notes": ["Relaxing moves the nearest atoms: 4 O by between 0.52 Å inwards and 0.29 Å outwards. The distances that shorten by 0.4 Å or more, to under 3.6 Å, are 1 O–O from 2.92 to 1.22 Å, 2 Co–O from 3.80 to 3.29 Å, 2 Co–O from 3.94 to 3.36 Å and 2 O–O from 4.12 to 3.36 Å.", "The crystal's gap in r²SCAN+U+rVV10 is 2.72 eV, and the vacancy leaves 1.0 empty states in it, about 1.0 eV above the valence band, and 1.0 empty states in it, about 1.4 eV above the valence band.", "A learned potential (PET-OMat) gave DFT its first guess. It also pushed the atoms around this vacancy to look for other minima, and the lowest that it reached in that way led DFT to a higher form. Seven further starting structures for DFT had a new bond or two between the vacancy's anions, or one anion moved into the empty site. One of the first kind gave the lowest form. Also relaxed: the same site from a pushed guess, 0.03 eV higher (its largest move is O's 0.86 Å and its shortest new contact is O–O at 1.21 Å); the same site from a starting structure with an anion in the empty site, 0.29 eV higher (its largest move is O's 1.96 Å and its shortest new contact is O–O at 1.23 Å); the same site from a starting structure with bonded anions, 0.84 eV higher (its largest move is O's 1.08 Å and its shortest new contact is O–O at 1.37 Å); the same site from a starting structure with bonded anions, 1.00 eV higher; the same site from its first guess, 1.20 eV higher; the same site from a starting structure with an anion in the empty site, 1.34 eV higher; the same site from a starting structure with bonded anions, 2.01 eV higher; the same site from a starting structure with bonded anions, 2.08 eV higher."]}, "run_times": {"this_property": ["The learned potential PET-OMat, relaxations of a supercell with a vacancy (71 atoms, 1 defect position): 95 s on 16 vCPUs (AMD EPYC).", "r²SCAN+U+rVV10 relaxation in a fixed cell, 11 runs (9 k-points, spin-polarised): from 1.7 min (72 atoms, 6 steps) to 6.1 min (71 atoms, 13 steps) on 16 vCPUs (AMD EPYC), summing to 42 min.", "r²SCAN+U+rVV10 single point, 5 runs (spin-polarised): from 14 s (18 atoms, 64 k-points) to 65 s (71 atoms, 9 k-points) on 16 vCPUs (AMD EPYC), summing to 4.4 min.", "r²SCAN+U+rVV10 single point (18 atoms, 36 k-points, spin-polarised): 31 s on 4 vCPUs (AMD EPYC).", "Together these used 13 vCPU-hours.", "Its runs, timed or not, include those on the perfect crystal, but not any shared ones behind its element's energy."]}}